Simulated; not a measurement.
{"formula": "PuOCl4", "space_group": "I4/m", "property": "refractive index and optical absorption", "method": {"name": "r²SCAN+rVV10 by independent particles, moved to HSE06's gap, without excitons, local fields, phonons or spin–orbit coupling", "program": "dft", "known_error": "We have no test on magnets, and in our tests on 54 other crystals with direct gaps over 1.2 eV, it missed the refractive index measured below the gap by 3% on average."}, "notes": ["Spin–orbit coupling, which is left out, splits a partly filled f shell, and may change the gap and this spectrum markedly.", "The onsets share the error of HSE06's gap. We have no test on such magnets, and in our tests on four magnetic dioxides of actinides HSE06 missed the measured gap by 0.3 eV on average.", "The remaining notes are on the crystal's structure and ground state.", "A partly filled 5f shell has several states in r²SCAN, and a calculation can end in one that is up to 0.1 eV per atom above the lowest, with another gap and another ranking of the magnetic orders.", "r²SCAN puts the filled 5f levels of plutonium too high and the empty ones too low, so the real gap may be much wider than r²SCAN's, as it was by 1.5 to 2 eV in our tests of three dioxides.", "r²SCAN+rVV10 can choose the wrong magnetic order, or give one to a crystal that really has none."], "caution": "Some of these results are doubtful; see the notes after them.", "values": {"refractive_index_at_long_wavelengths": 2.33, "electronic_permittivity": 5.43, "refractive_index_at_589_nm": 2.92, "refractive_index_at_589_nm_by_polarisation": {"across c": 3.12, "along c": 2.49}, "birefringence_at_long_wavelengths": 0.245, "birefringence_at_589_nm": 0.695, "abbe_number": null, "onset_of_direct_absorption_at_1_per_μm_eV": 1.79, "onset_above_band_gap_eV": 0.07, "onset_of_direct_absorption_at_10_per_μm_eV": 2.19, "direct_absorption_at_589_nm_per_μm": 1.1, "efficiency_of_an_ideal_solar_cell_0.5_μm_thick_by_direct_absorption_percent": 25.1}, "structure": {"cell": {"a": 8.71, "c": 4.036}, "sites": [["Pu", "2a", 0, 0, 0], ["O", "2b", 0, 0, 0.5], ["Cl", "8h", 0.0731, 0.2729, 0]], "relaxed_in": "r²SCAN+rVV10", "starting_structure": "a calculated one from the Alexandria database"}, "ground_state": {"method": "r²SCAN+rVV10", "program": "dft", "energy_above_hull_meV_per_atom": 191, "magnetic_order": "antiferromagnetic"}, "notes_on_the_results": {"notes": ["Every transition is moved up by 1.11 eV, which makes the least direct gap 1.77 eV, as in HSE06. The band gap in HSE06 is 1.72 eV, and without phonons nothing is absorbed between the two.", "The transition across r²SCAN+rVV10's least direct gap is forbidden or nearly so: its Kane energy 2|p|²/m is under 0.01 eV. The first transition at that point whose mean Kane energy is 1 eV or more lies 2.87 eV higher.", "The polarisations' onsets lie close together: their spread, from where one reaches 1 per μm to where all do, is 0.06 eV.", "Up to 9 eV, the mean ε₂, smoothed by 0.1 eV, has peaks of 5.1 at 2.6 eV, 6.4 at 4.9 eV and 3.5 at 6.4 eV.", "Light of 589 nm lies above the direct gap, so the index there is the real part of a complex one, which we haven't tested and which can change fast with the wavelength. The mean index rises by 0.2085 from 656 to 486 nm, for an Abbe number of 9.3, which doesn't count, since the crystal absorbs at or near those wavelengths.", "Sunlight (AM1.5G) offers 22.0 mA/cm² above the band gap of 1.72 eV, of which a film 500 nm thick on a mirror, with no reflection at its front, absorbs 19.3 by direct transitions. With only the radiative loss of a perfect absorber with that gap, a film's efficiency would be 25.1%. That is as uncertain as the absorption near the edge.", "The shift exceeds the gap that it corrects, so the strength of the absorption near the edge is uncertain. Where that absorption is strong, the index is uncertain too, even at long wavelengths. In a magnet one shift for all transitions is crude, and those within an ion's own shell, which colour many such crystals, are missing. Its magnetic order, with its orbitals, has less symmetry than the given structure, and so adds to any difference between polarisations. Domains, or warmth, would average that part out. Local fields would lower the index and the absorption most for light polarised perpendicular to its chains. With Pu, spin–orbit coupling could lower the edge by anything from almost nothing to about 1.2 eV, and no value from this spectrum is corrected for that. If p, d or f levels of Pu form a band edge, spin–orbit coupling mixes them, which can brighten a weak or forbidden transition, though not one that parity forbids. r²SCAN+rVV10 misplaces the f levels of Pu, so the transitions from or to them are unreliable.", "The order of its spins splits polarisations that the given structure makes alike, so the spread of the onsets is unsure, and the birefringence may owe something to that order.", "The remaining notes are on the crystal's structure and ground state.", "The ground state's moments on plutonium are the spins alone, without the orbital moments that spin–orbit coupling brings. The real moments on plutonium, and their order, may be quite different, or they may vanish.", "In its magnetic order, a distortion strains the crystal by up to 0.6% and shifts atoms by up to 0.02 Å, which is averaged out in the structure that is given."]}, "run_times": {"this_property": ["HSE06 single point with band energies (12 atoms, 36 k-points, bands at 9 k-points, spin-polarised): 8.5 min on 16 vCPUs (Intel Xeon).", "PBEsol+U single point, 2 runs (12 atoms, 12 k-points, spin-polarised): 4 to 6 s each on 4 vCPUs (AMD EPYC).", "PBEsol+U search for the lowest filling of the orbitals (12 atoms, 12 k-points, spin-polarised, light settings): 17 s on 4 vCPUs (AMD EPYC).", "HSE06 single point (12 atoms, 36 k-points, spin-polarised): 3.8 min on 16 vCPUs (Intel Xeon).", "r²SCAN+rVV10 single point with independent-particle optics (12 atoms, 324 k-points, 80 empty bands, k·p interpolation between the k-points, spin-polarised): 14 min on 32 vCPUs (Intel Xeon).", "r²SCAN+rVV10 single point with independent-particle optics (12 atoms, 324 k-points, 1 k-point for the optics, 43 empty bands, spin-polarised): 8.3 min on 16 vCPUs (Intel Xeon).", "Together these used 13 vCPU-hours."]}}